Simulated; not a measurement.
{"what": "The passage of one K atom through monolayer 1H-MoS₂ with a 21.8° tilt boundary of pentagons and heptagons, with S–S bonds.", "series": ["Metals through monolayer 1H-MoS₂ with a 21.8° tilt boundary of pentagons and heptagons, with S–S bonds (the metal changes)", "K through openings in monolayer 1H-MoS₂ (the opening changes)"], "method": "Plane-wave PAW DFT in our DFT code, with a smooth cutoff about 450 eV, Gaussian smearing of 0.01 eV, a dipole correction and a search for lower electronic states at each minimum and top. Structures, and every value that names no other method, are from r²SCAN+rVV10 on Γ alone, at its own lattice constant. The values of HSE06+rVV10, rev-vdW-DF2, RPBE are single points at those structures, and not their own minima or saddles. HSE06's rVV10 has our DFT code's own fitted damping. RPBE has no dispersion. Each value under energies includes the change that r²SCAN+rVV10 gave on a Γ-centred 3×3 k-mesh. The periodic cell is neutral, with one guest, and the sheet free-standing, with no substrate, metal film or field. Energies are static, with no zero-point or thermal terms, and with collinear spin and no spin–orbit coupling.", "search": "The learned potential PET-MAD-S 1.6 proposed the structures: it dropped the atom on up to ten spots of each face (or of one, where they're alike) and put it at 16 random places in the sheet, all within 2.6 Å of the defect's middle, and relaxed 3 ways through, of which 1 had its minima relaxed in DFT. The minima and tops given here were then relaxed in r²SCAN+rVV10, with every atom free and the cell fixed, the tops by a climbing elastic band. The atom was also dropped into the widest channel in r²SCAN+rVV10 itself. The path is the lowest over all those hops, which may be joined through copies by symmetry. Hops that looked far lower than the highest weren't climbed. No path was tried on which the atom stays behind in place of one of the sheet's, so a lower route may exist. The landings and the path were chosen on the coarser k-mesh. In choosing the deepest minimum, two more within 0.15 eV of the lowest were also compared on the finer one.", "lab_check": "The barriers are unchecked, as we found no measured one for a metal's passage through a known opening. Against related measurements, mostly on supported sheets or bulk crystals, r²SCAN+rVV10 missed two of our marks. Taking a top under the free atom's energy plus 0.3 eV as passable, it gave 4 of 5 reported outcomes (3 of them inferred with DFT's help), but not the only one that was blocked, Au at bilayer silica. For K on graphene it gave a binding 46% (0.46 eV) stronger, and a height just over 7% lower, than those on graphite, against marks of 25% and 7%. It met our marks on 6 bond lengths in graphene's holes (1.2% off on average; 4 are EXAFS fits of N-doped carbon powders) and on adatoms' sites and magnetism (5 of 6 right, but not Co's site).", "known_errors": "The search can miss a lower path or minimum. A second one, with other random starts and twice the effort, moved 5 of 58 random cases' barriers by over 0.1 eV: one down by 0.4 eV (53%), and four up by 8 to 14%. Another learned potential led DFT to a barrier over 0.1 eV lower in 2 of 27 (by 4 to 5%), and to such a deeper minimum in 1 of 28 (by 7% of its binding). Cells about twice as large moved 10 barriers by 0.05 eV on average (1.5% of their mean, but 45% of the smallest), and their binding energies by up to 7%, though the cases that depend most on the k-mesh weren't among them. In 4 cases VASP, on the same structures, differed by up to 0.02 eV in the barrier (at most 8%) and up to 0.13 eV in the binding energy (29% of that one).", "definitions": "A minimum counts if the guest has pulled none of the sheet's atoms from its place and lies within 3.4 Å of the defect's axis, or else only where no other was found. A landing is the lowest such one that an atom dropped from that side relaxed into, which can lie within the sheet, or at which the proposed paths stopped at over 2.1 Å from the middle on that side, if the way from there has the same top. A barrier is the path's top over that landing, so it leaves out the energy to get away again afterwards. The binding energy is the free atom's and the empty sheet's, less that of the deepest minimum that counts, which needn't lie on the path. A height is over the sheet's middle plane, as that lies about the atom. The solid metal is bcc K.", "empty_sheet": {"cell": "Mo40S80", "unstrained_lattice_constant_A": 3.172, "faces_are_alike": true, "widest_straight_channel_radius_to_the_nuclei_A": 2.02, "cell_moment_muB": {"r²SCAN+rVV10": 0.0, "HSE06+rVV10": 0.0, "rev-vdW-DF2": 0.0, "RPBE": 0.0}, "highest_filled_and_lowest_empty_level_from_the_upper_vacuum_eV": {"r²SCAN+rVV10": [-5.43, -5.31], "HSE06+rVV10": [-5.77, -5.17]}, "about": "The cell holds two opposed boundaries, 10.5 Å apart, and its sides were relaxed before the guest came. The second has the other element's like bonds, and the levels can be its."}, "free_atom_moment_muB": {"r²SCAN+rVV10": 1.0, "HSE06+rVV10": 1.0, "rev-vdW-DF2": 1.0, "RPBE": 1.0}, "outcome": "In r²SCAN+rVV10 the cell's moment is 3 μB at the upper landing and 1 at the top, so the barrier assumes that the spin changes freely on the way.", "energies": {"barrier_from_above_eV": {"r²SCAN+rVV10": 6.87, "HSE06+rVV10": 6.83, "rev-vdW-DF2": 6.53, "RPBE": 7.19}, "binding_energy_eV": {"r²SCAN+rVV10": 3.13, "HSE06+rVV10": 3.22, "rev-vdW-DF2": 2.72, "RPBE": 2.32}, "top_over_the_free_atom_eV": {"r²SCAN+rVV10": 3.73, "HSE06+rVV10": 3.61, "rev-vdW-DF2": 3.81, "RPBE": 4.87}, "deepest_minimum_over_the_solid_metal_eV": {"r²SCAN+rVV10": -2.21}, "top_over_the_solid_metal_eV": {"r²SCAN+rVV10": 4.65}, "deepest_minimum_over_an_adatom_on_the_perfect_sheet_eV": {"r²SCAN+rVV10": -1.19, "HSE06+rVV10": -1.3, "rev-vdW-DF2": -1.1, "RPBE": -1.1}, "top_over_an_adatom_on_the_perfect_sheet_eV": {"r²SCAN+rVV10": 5.67, "HSE06+rVV10": 5.53, "rev-vdW-DF2": 5.42, "RPBE": 6.09}}, "agreement": {"barrier_from_above": "The 4 functionals span 0.66 eV (10% of r²SCAN+rVV10's value), and agree on the sign.", "binding_energy": "The 4 functionals span 0.90 eV (29% of r²SCAN+rVV10's value), and agree on the sign.", "top_over_the_free_atom": "The 4 functionals span 1.26 eV (34% of r²SCAN+rVV10's value), and agree on the sign."}, "rates": {"about": "log₁₀ of the passages a second of an atom at the upper landing, by Arrhenius's law with an assumed, and not calculated, attempt frequency of 10¹³ per second. It leaves out getting away on the far side, and the atom's leaving by easier ways.", "at_100_C": {"r²SCAN+rVV10": -79.8, "HSE06+rVV10": -79.2, "rev-vdW-DF2": -75.2, "RPBE": -84.1, "spread_in_decades": 8.9}, "at_400_C": {"r²SCAN+rVV10": -38.4, "HSE06+rVV10": -38.1, "rev-vdW-DF2": -35.9, "RPBE": -40.8, "spread_in_decades": 4.9}}, "landing_from_above": {"height_A": 3.86, "nearest_neighbours_A": {"S": [3.11, 3.11, 3.25, 3.25]}, "guest_hirshfeld_moment_muB": 0.0, "guest_bader_charge_e": 0.9, "largest_move_of_a_sheet_atom_A": 0.09, "cell_moment_muB": {"r²SCAN+rVV10": 3.0, "HSE06+rVV10": 3.0, "rev-vdW-DF2": 2.85, "RPBE": 2.98}, "about_the_moments": "On the finer k-mesh r²SCAN+rVV10 gives the cell 1.0 μB, so these moments, and the splitting of any levels, come partly from the coarser one.", "highest_filled_and_lowest_empty_level_from_the_upper_vacuum_eV": {"r²SCAN+rVV10": [-4.87, -4.81], "HSE06+rVV10": [-5.17, -4.79]}}, "top_of_the_path": {"height_A": -0.0, "nearest_neighbours_A": {"Mo": [2.61, 2.68, 2.68, 3.59], "S": [2.71, 2.71, 2.71, 2.71, 2.89, 2.89, 2.9, 2.9]}, "guest_hirshfeld_moment_muB": 0.03, "guest_bader_charge_e": 0.6, "sheet_bonds_opened": ["S–S from 2.07 to 2.96 Å", "S–S from 2.07 to 2.96 Å"], "largest_move_of_a_sheet_atom_A": 0.45, "cell_moment_muB": {"r²SCAN+rVV10": 5.0, "HSE06+rVV10": 5.0, "rev-vdW-DF2": 0.58, "RPBE": 4.59}, "about_the_moments": "On the finer k-mesh r²SCAN+rVV10 gives the cell 1.0 μB, so these moments, and the splitting of any levels, come partly from the coarser one.", "highest_filled_and_lowest_empty_level_from_the_upper_vacuum_eV": {"r²SCAN+rVV10": [-5.66, -5.52], "HSE06+rVV10": [-6.03, -5.47]}, "energy_of_bending_the_sheet_alone_eV": 3.15}, "path": {"about": "From above to below, in r²SCAN+rVV10, without the finer mesh. Energies count from the landing from above, and the images' include the smearing's entropy.", "steps": [{"minimum_eV": 0.0, "height_A": 3.86, "nearest_neighbours_A": {"S": [3.11, 3.11, 3.25, 3.25]}}, {"hop": "climbed", "top_eV": 6.87, "images_height_A": [3.86, 3.12, 2.06, 0.88, -0.0, -0.86, -2.11, -3.13, -3.86], "images_eV": [0.0, 1.32, 4.75, 6.38, 6.88, 6.4, 4.64, 1.29, 0.0], "images_cell_moment_muB": [3.0, 3.0, 3.0, 3.0, 1.0, 3.0, 3.0, 3.0, 3.0]}, {"minimum_eV": 0.0, "height_A": -3.86, "nearest_neighbours_A": {"S": [3.11, 3.11, 3.25, 3.25]}}], "crosses_this_far_from_the_axis_A": 0.4}, "structures": {"about": "Cartesian positions in Å, from r²SCAN+rVV10, of the guest and of 24 of the sheet's atoms about its way.", "cell": [[16.932, 0.0, 0.0], [0.0, 20.971, 0.0], [0.0, 0.0, 17.0]], "empty": ["Mo -0.55 2.23 0.00", "S -1.19 3.98 1.54", "S -1.19 3.98 -1.54", "S -1.87 1.04 1.67", "S -1.87 1.04 -1.67", "S 1.22 1.80 1.53", "S 1.22 1.80 -1.53", "Mo 2.41 3.28 0.00", "Mo -0.55 -2.23 0.00", "S 1.22 -1.80 1.53", "S 1.22 -1.80 -1.53", "S -1.87 -1.04 1.67", "S -1.87 -1.04 -1.67", "S -1.19 -3.98 1.54", "S -1.19 -3.98 -1.54", "S -4.79 0.00 1.56", "S -4.79 0.00 -1.56", "Mo 2.41 -3.28 0.00", "S -4.27 3.06 1.59", "Mo -3.67 1.41 0.00", "Mo 1.90 0.00 0.00", "S 3.68 0.00 1.56", "S 3.68 0.00 -1.56", "Mo -3.67 -1.41 0.00"], "landing_from_above": ["K 0.29 0.00 3.87", "Mo -0.57 2.31 0.00", "S -1.20 4.04 1.56", "S -1.20 4.03 -1.55", "S -1.83 1.06 1.64", "S -1.83 1.05 -1.63", "S 1.24 1.80 1.51", "S 1.23 1.78 -1.50", "Mo 2.42 3.30 0.01", "Mo -0.57 -2.31 0.00", "S 1.24 -1.80 1.51", "S 1.23 -1.78 -1.50", "S -1.83 -1.06 1.64", "S -1.83 -1.05 -1.63", "S -1.20 -4.04 1.56", "S -1.20 -4.03 -1.56", "S -4.75 0.00 1.59", "S -4.74 0.00 -1.57", "Mo 2.42 -3.30 0.01", "S -4.27 3.07 1.60", "Mo -3.65 1.42 0.01", "Mo 1.99 0.00 0.01", "S 3.73 0.00 1.59", "S 3.73 0.00 -1.57", "Mo -3.65 -1.42 0.01"], "top_of_the_path": ["K -0.37 0.00 0.00", "Mo -0.65 2.67 0.00", "S -1.23 4.32 1.58", "S -1.23 4.32 -1.58", "S -1.90 1.48 1.67", "S -1.90 1.48 -1.67", "S 1.25 1.88 1.49", "S 1.26 1.88 -1.49", "Mo 2.46 3.36 0.00", "Mo -0.65 -2.67 0.00", "S 1.25 -1.88 1.49", "S 1.26 -1.88 -1.49", "S -1.90 -1.48 1.67", "S -1.90 -1.48 -1.67", "S -1.23 -4.32 1.58", "S -1.23 -4.32 -1.58", "S -4.63 0.00 1.56", "S -4.63 0.00 -1.56", "Mo 2.46 -3.36 0.00", "S -4.31 3.17 1.58", "Mo -3.62 1.53 0.00", "Mo 2.24 0.00 0.00", "S 3.84 0.00 1.64", "S 3.84 0.00 -1.64", "Mo -3.62 -1.53 0.00"]}, "run_times": ["relaxation with r²SCAN+rVV10 in our DFT code (3 atoms): 6 s on 8 vCPUs (AMD EPYC).", "starting structures, relaxed by the learned potential PET-MAD-S 1.6 (120 atoms): 83 s on 4 vCPUs (AMD EPYC).", "relaxation with r²SCAN+rVV10 in our DFT code (120 atoms): 51 s on 16 vCPUs (AMD EPYC).", "r²SCAN+rVV10 relaxations in our DFT code, with searches for lower electronic states, 7 runs (120 to 121 atoms): 254 to 739 s each on 16 vCPUs (AMD EPYC).", "a search for resting places and paths, by the learned potential PET-MAD-S 1.6 (121 atoms): 682 s on 8 vCPUs (Intel Xeon).", "r²SCAN+rVV10 climbing elastic band in our DFT code, with a search for lower electronic states at its top (121 atoms): 4,475 s on 16 vCPUs (AMD EPYC).", "single points in our DFT code, with searches for lower electronic states, by r²SCAN+rVV10, rev-vdW-DF2, RPBE, 5 runs (1 to 121 atoms): 61 to 3,209 s each on 16 vCPUs (AMD EPYC, Intel Xeon 6975P-C).", "single points in our DFT code, with searches for lower electronic states, by r²SCAN+rVV10, rev-vdW-DF2, RPBE (121 atoms): 1,913 s on 32 vCPUs (Intel Xeon).", "HSE06+rVV10 single point in our DFT code, started from r²SCAN+rVV10's, with searches for lower electronic states, 4 runs (1 to 121 atoms): 13 to 260 s each on one H200.", "single points in our DFT code, with searches for lower electronic states, by r²SCAN+rVV10 (120 atoms): 780 s on 16 vCPUs (AMD EPYC).", "r²SCAN+rVV10 relaxation of the solid metal in our DFT code (1 atoms): 17 s on 8 vCPUs (AMD EPYC)."]}